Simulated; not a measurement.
{"formula": "Na3Sc3CrSe8", "space_group": "R-3m", "property": "Bader charges", "method": {"name": "r²SCAN, with Bader's analysis of the density", "program": "our DFT code", "known_error": "In our tests on over 100 crystals, our DFT code's and VASP's mean charges of an element differed by 0.01 e in the median, and by about 0.3 e at most, in perchlorates, where our DFT code's match a calculation with all the electrons."}, "notes": ["Sites are numbered by element in the order of the structure's list, and are given only where an element's atoms differ by 0.05 e or more.", "A Bader charge is not an oxidation state: in a salt it's usually smaller, and in an alloy it also counts how the atoms share the space.", "Our own script averages the atoms' charges, and gives any maximum of the density on a bond between two like atoms of a non-metal or metalloid to those atoms.", "Electrons between the atoms, as in an electride, count as an atom's unless the density has a maximum there.", "The remaining notes are on the crystal's structure and ground state.", "Without a U, r²SCAN can turn an insulating sulfide or selenide with moments into a metal, as r²SCAN did GaV₄S₈ in our tests, though most such metals had no gap in HSE06 either.", "r²SCAN can give a metal moments that are too large, or that the real one lacks, and can choose the wrong order."], "caution": "The crystal's structure or ground state is in some doubt; see the notes after the results.", "values": {"mean_charges_e": {"Na": 0.86, "Sc": 1.8, "Cr": 1.28, "Se": -1.16}, "charges_of_unlike_sites_e": {"Se1": -1.27, "Se2": -1.12}, "mean_basin_volumes_Å3": {"Na": 9.5, "Sc": 10.6, "Cr": 11.0, "Se": 35.2}}, "structure": {"cell": {"a": 7.615, "c": 21.247}, "sites": [["Na", "9d", 0.5, 0, 0.5], ["Sc", "9e", 0.5, 0, 0], ["Cr", "3a", 0, 0, 0], ["Se", "6c", 0, 0, 0.2597], ["Se", "18h", 0.1601, 0.8399, 0.0705]], "relaxed_in": "r²SCAN", "starting_structure": "a calculated one from the Alexandria database"}, "ground_state": {"method": "r²SCAN", "program": "our DFT code", "energy_above_hull_meV_per_atom": 50, "magnetic_order": "antiferromagnetic", "kind_of_order_is_decided_in_this_method": false}, "notes_on_the_results": {"notes": ["The remaining notes are on the crystal's structure and ground state.", "The magnetic order is undecided, since the lowest states are too close to rank with confidence.", "The ground state's Fermi level lies about 0.4 eV below a gap of about 1.4 eV, with 2 holes between them for every 30 atoms."]}, "run_times": {"this_property": ["Our DFT code, r²SCAN single point with Bader charges (30 atoms, 200 k-points, spin-polarised): 88 s on 16 vCPUs (Intel Xeon)."]}}